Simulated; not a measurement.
{"material": "amorphous Co₈₉Zr₁₁", "nominal_atomic_percent": {"Co": 89.0, "Zr": 11.0}, "how_its_cells_were_made": "The learned potential PET-OMat-S 1.0 cooled 4 melts of about 100 atoms (starting temperature 1800 to 1900 K) at 14 to 45 K/ps, with its pressure corrected to DFT's, to 45% of their starting temperature, and then to 300 K in a few ps. VASP, in r²SCAN at one k-point, with collinear spin from a ferromagnetic start, then relaxed each glass's atoms and volume at 0 K. So fast a quench leaves more disorder than a real glass has, and the composition may really crystallise or unmix.", "cell": "Number 2 of 4. One cell's values scatter about the glass's.", "atoms_in_the_cell": {"Co": 90, "Zr": 11}, "structure": {"method": "A learned potential's quench, relaxed in r²SCAN by VASP.", "cubic_cell_side_angstrom": 10.683, "positions_angstrom": {"Co": [[8.94, 7.68, 2.71], [9.69, 3.85, 7.33], [0.49, 5.62, 7.72], [0.7, 6.62, 1.8], [6.07, 10.19, 9.21], [2.43, 1.16, 6.5], [1.52, 3.71, 6.52], [2.62, 2.22, 4.38], [1.4, 6.03, 10.08], [4.74, 3.32, 9.01], [5.12, 3.88, 0.84], [5.35, 1.71, 1.51], [1.91, 6.13, 5.74], [8.14, 0.18, 7.64], [9.89, 0.08, 6.13], [10.18, 9.47, 8.41], [7.66, 8.64, 8.51], [9.34, 3.78, 1.68], [10.31, 5.12, 5.49], [6.4, 1.63, 7.4], [9.17, 5.46, 3.19], [0.24, 2.32, 5.28], [3.73, 9.56, 6.91], [4.9, 5.25, 2.8], [9.9, 7.18, 8.95], [0.26, 7.0, 4.07], [6.92, 6.42, 3.73], [9.47, 0.85, 3.95], [4.9, 0.86, 5.77], [3.19, 10.39, 4.7], [6.17, 9.65, 6.67], [6.61, 8.39, 2.17], [6.65, 2.59, 5.05], [8.62, 2.15, 6.22], [9.93, 2.43, 10.51], [7.42, 1.69, 2.95], [4.62, 9.8, 1.0], [6.09, 8.23, 10.52], [2.25, 10.21, 0.54], [6.74, 6.96, 6.41], [3.9, 9.24, 9.55], [6.96, 4.0, 3.05], [3.86, 1.2, 10.47], [8.6, 8.79, 6.51], [8.01, 4.67, 5.27], [9.75, 6.2, 0.41], [2.86, 5.41, 1.48], [0.77, 4.17, 0.78], [1.63, 1.85, 10.5], [7.51, 0.27, 5.23], [7.55, 2.68, 0.71], [4.82, 2.8, 3.59], [0.02, 0.06, 10.52], [4.32, 0.79, 8.15], [0.79, 3.81, 9.13], [8.78, 6.05, 7.28], [2.54, 6.9, 3.26], [0.01, 7.61, 6.47], [2.68, 7.81, 0.73], [2.91, 3.87, 10.37], [9.05, 0.85, 1.42], [2.61, 2.42, 8.45], [6.15, 1.72, 9.82], [6.72, 4.23, 9.72], [7.25, 8.63, 4.55], [3.06, 3.09, 1.96], [7.34, 6.48, 9.21], [4.67, 7.35, 1.95], [8.27, 9.92, 2.88], [9.14, 4.57, 9.59], [7.14, 3.89, 7.23], [0.71, 8.44, 10.35], [1.88, 8.46, 4.97], [2.79, 4.94, 8.19], [8.81, 6.95, 5.07], [2.06, 10.57, 8.85], [3.97, 6.33, 6.74], [6.84, 10.67, 0.91], [1.02, 0.21, 4.45], [3.44, 4.86, 4.51], [1.21, 9.83, 6.68], [3.19, 9.11, 2.77], [5.64, 5.39, 7.88], [8.18, 2.51, 8.81], [9.18, 3.17, 3.93], [5.71, 5.04, 5.19], [5.26, 7.95, 8.07], [9.91, 9.1, 4.55], [3.16, 0.75, 2.41], [8.44, 0.46, 9.86]], "Zr": [[4.26, 3.29, 6.45], [5.57, 10.59, 3.45], [0.64, 1.76, 2.23], [8.71, 8.71, 0.26], [0.03, 1.5, 8.09], [4.67, 7.78, 4.76], [2.12, 7.77, 8.17], [4.4, 6.19, 10.05], [0.56, 9.24, 2.32], [1.11, 4.45, 3.54], [7.21, 5.83, 1.12]]}}, "density": {"method": "The volume that VASP's r²SCAN gave after the learned potential's quench.", "known_error": "Against 31 measured amorphous metals it was 3% high on average, and its root-mean-square error in a change was 9%.", "g_per_cm3": 8.59}}